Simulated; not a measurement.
{"formula": "MgWRu2", "space_group": "Fm-3m", "property": "Mössbauer parameters", "of": {"nucleus": "99Ru"}, "method": {"name": "r²SCAN", "program": "dft", "known_error": "In our tests its isomer shifts missed 11 measured ones by 0.06 mm/s on average, of a range of 1.9."}, "notes": ["The parameters are for atoms at rest. Velocities are for the γ ray of 89.4 keV.", "The isomer shift is against Ru metal, from the density at the nucleus by a straight line that is fitted to the measured shifts of 11 sites. Four of those are complex ions, which we calculated in salts of our own choice.", "The values leave out spin–orbit coupling."], "structure": {"cell": {"a": 6.145}, "sites": [["Mg", "4a", 0, 0, 0], ["W", "4b", 0.5, 0.5, 0.5], ["Ru", "8c", 0.25, 0.25, 0.25]], "relaxed_in": "r²SCAN", "starting_structure": "a calculated one from the Materials Project"}, "values": {"sites": {"Ru": {"isomer_shift_mm_per_s": -0.14, "quadrupole_coupling_mm_per_s": 0}}}, "ground_state": {"method": "r²SCAN", "program": "dft", "energy_above_hull_meV_per_atom": 0, "magnetic_order": "none"}, "notes_on_the_results": {"notes": ["By Löwdin's projections, Ru's d orbitals hold 7.54 electrons. These counts move charge from anions to cations, so they compare only between sites with like neighbours, and to about 0.03 electron."]}, "run_times": {"this_property": ["r²SCAN single point with electric field gradients, 2 runs (4 atoms): 10 s (19×19×19 k-mesh) and 19 s (26×26×26 k-mesh) on 4 vCPUs (AMD EPYC).", "r²SCAN single point (4 atoms, 15×15×15 k-mesh): 8 s on 4 vCPUs (AMD EPYC).", "Together these used 2.5 vCPU-minutes."]}}